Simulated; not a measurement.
{"formula": "Ba3AgTe2O9", "space_group": "P-3m1", "property": "relaxed structure and formation energy", "method": {"name": "r²SCAN", "program": "dft", "known_error": "On oxides and halides in our tests, it missed measured formation enthalpies by 0.07 eV per atom and volumes by 1% on average. Its competing phases and elements may have used any of our builds. Put on one zero, their energies agreed within 0.13 meV per atom in nine of ten, but about one magnetic run in fifty ended in another state."}, "notes": ["A learned potential took the relaxation's first steps, and DFT finished it. No distortion of lower symmetry was looked for, except any that an order of spins or orbitals brings, so the crystal may be unstable against one.", "The values with spin–orbit coupling rest on a further run, with no atom moved. All the others leave it out.", "The hull is built from a list of measured and predicted phases of these elements, in the same method. Most of those were relaxed by a learned potential and then loosely by DFT, which in a few left the potential's cell as it was.", "In our tests the cohesive energies of 22 transition metals missed by 0.4 eV per atom on average, and a compound carries its elements' errors in proportion.", "The states at the Fermi level are averaged over about 0.1 eV.", "A label such as Ba1 counts that element's sites, in the structure's order.", "The formation energy is relative to fcc Ag, bcc Ba, trigonal Te and O₂ molecules.", "Our list of phases has no other structure of this formula, so none was compared."], "structure": {"cell": {"a": 5.954, "c": 7.386}, "sites": [["Ag", "1a", 0, 0, 0], ["Ba", "1b", 0, 0, 0.5], ["Ba", "2d", "1/3", "2/3", 0.1589], ["Te", "2d", "1/3", "2/3", 0.6676], ["O", "3f", 0.5, 0, 0.5], ["O", "6i", 0.1783, 0.8217, 0.8085]], "relaxed_in": "r²SCAN", "before_relaxation": {"source": "a calculated one from the Alexandria database", "space_group": "P-3m1", "cell": {"a": 6.025, "c": 7.472}, "sites": [["Ag", "1a", 0, 0, 0], ["Ba", "1b", 0, 0, 0.5], ["Ba", "2d", "1/3", "2/3", 0.1613], ["Te", "2d", "1/3", "2/3", 0.6686], ["O", "3f", 0.5, 0, 0.5], ["O", "6i", 0.1777, 0.8223, 0.8096]]}}, "values": {"formation_energy_eV_per_atom": -1.954, "energy_above_hull_meV_per_atom": 59, "cohesive_energy_eV_per_atom": 4.56, "band_gap_eV": 0.0, "states_at_fermi_level_per_eV_per_atom": 0.06, "unenhanced_sommerfeld_coefficient_mJ_per_K2_per_mol_of_atoms": 0.14, "density_g_per_cm3": 6.73, "volume_Å3_per_atom": 15.11, "magnetic_order": "none", "formation_energy_with_spin_orbit_eV_per_atom": -1.945, "band_gap_with_spin_orbit_eV": 0.0, "states_at_fermi_level_with_spin_orbit_per_eV_per_atom": 0.06, "dimensions_of_bonding": 3, "is_polar": false, "nearest_neighbours_Å": {"Te–O": 1.91, "Ag–O": 2.32, "Ba–O": 2.93}, "neighbours": {"Ag": "6 O at 2.32 Å [AgO₆ octahedron, angles 87 to 93°]", "Ba1": "12 O (6 at 2.93 and 6 at 2.98 Å) [BaO₁₂ cuboctahedron]", "Ba2": "12 O (6 at 2.99, 3 at 3.04 and 3 at 3.05 Å) [BaO₁₂ cuboctahedron]", "Te": "6 O (3 at 1.91 and 3 at 2.12 Å)", "O1": "2 Te at 2.12 Å (180° apart) and 4 Ba (2 at 2.98 and 2 at 3.05 Å)", "O2": "1 Te at 1.91 Å, 1 Ag at 2.32 Å (Te–O–Ag 176°) and 4 Ba (1 at 2.93, 2 at 2.99 and 1 at 3.04 Å)"}, "shortest_distances_of_other_pairs_Å": {"Ag–Ba": 3.63}, "lowest_mixture_of_other_formulas": [{"formula": "Ba3Te2O9", "space_group": "P6_3/mmc", "share_of_atoms": 0.933, "formation_energy_eV_per_atom": -2.157, "structure_is_from": "the Materials Project"}, {"formula": "Ag", "share_of_atoms": 0.067}], "energy_above_that_mixture_meV_per_atom": 59}, "notes_on_the_results": {"notes": ["Through its 6 O, Ag shares faces with 8 Ba, and corners with 6 Te. Through its 12 O, Ba1 shares faces with 2 Ag, 6 Ba and 6 Te, and corners with 12 Ba. Through its 12 O, Ba2 shares faces with 3 Ag, 6 Ba and 5 Te, and corners with 12 Ba. Through its 6 O, Te shares faces with 8 Ba, and corners with 3 Ag and 3 Te (Te–O–Te 180°).", "No lower state came from starting with parallel spins."]}, "run_times": {"relaxation_and_ground_state": ["The learned potential PET-MAD, first guess at the structure, which DFT may not use (15 atoms): 14 s on 4 vCPUs (AMD EPYC).", "r²SCAN single point, 4 runs (15 atoms): from 7 s (100 k-points, light settings) to 17 s (100 k-points, spin-polarised, light settings) on 4 vCPUs (AMD EPYC), summing to 50 s.", "r²SCAN single point (15 atoms, 525 k-points): 11 s on 16 vCPUs (AMD EPYC).", "r²SCAN relaxation (15 atoms, 240 k-points, 5 steps): 16 s on 16 vCPUs (AMD EPYC).", "r²SCAN single point with band energies (15 atoms, 243 k-points, bands at 117 k-points): 13 s on 16 vCPUs (AMD EPYC).", "r²SCAN single point with density of states (15 atoms, 100 k-points, 800-point k-mesh for the density of states): 12 s on 16 vCPUs (AMD EPYC).", "r²SCAN+SOC single point with density of states (15 atoms, 100 k-points, 800-point k-mesh for the density of states): 27 s on 16 vCPUs (AMD EPYC).", "Together these used 25 vCPU-minutes."]}}